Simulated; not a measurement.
{"molecule": "SnCl2(AsH3)", "what": "The cross section and rate for the ionisation of (arsine)dichlorotin by electrons, with its polarisability, in the gas", "formula": "H3AsCl2Sn", "ligands": {"AsH3": "arsine"}, "about": "Each species is calculated as one molecule in vacuum, in its lowest form found. Molecules are chosen to fill series, and some have never been made.", "series": ["The ions of MCl2(AsH3), in the gas", "The ions of SnCl2L (L neutral), in the gas"], "method": {"structure": "The lowest form found of the neutral, a singlet, from starts that the learned potential OrbMol-v2 proposed. It was relaxed in ωB97X-D3(BJ), in PySCF.", "cross_section": "The binary-encounter-Bethe (BEB) model of Kim and Rudd (Phys. Rev. A 50, 3954), a formula with no fitted constant, on the binding and kinetic energies of Hartree–Fock orbitals from PySCF 2.15.1. Those are in def2-TZVP. The level with the largest share (92%) of the orbital that ωB97X-D3(BJ)'s ion lacks is moved to ωB97M-V's vertical ionisation energy, as is any that lies above that, and the others keep Hartree–Fock's energies, which are often too deep. The rates depend strongly on those levels, so they're rougher than the peak. It's the total over all the ions that a collision gives, but leaves out excitation followed by autoionisation. Orbitals of like energies are listed together. Atoms beyond Ne have that basis uncontracted, and SBKJC core potentials, after Huo and Kim (Chem. Phys. Lett. 319, 576). Ionisation from those cores is left out.", "on_G₀W₀'s_levels": "The same sum, on ωB97X-D3(BJ)'s orbitals in that basis, with their binding energies from PySCF's G₀W₀ (density-fitted, by analytic continuation), and with no level moved. Each estimates a band of the photoelectron spectrum, without spin–orbit coupling, though beyond about 20 eV a real band often breaks up into satellites. Levels that DFT puts deeper than 40 eV only keep DFT's energies, and are marked so. A level's make-up is Löwdin's, in the free atoms' orbitals.", "dipole_and_polarisability": "ωB97M-V without its VV10 term, in PySCF, with all electrons in x2c-TZVPPall and diffuse functions. The polarisability is the electronic part alone, from the dipole in small static fields."}, "checks_against_measurements": ["On 13 measured peak cross sections of main-group molecules (etchants, CO2 and halides of Si, Ga, Ge and Sn), BEB on Hartree–Fock's levels is off by a mean of 1.54 Å² (20.6%), and it misses the limits that were set beforehand (20% in values, 50% in their differences, and 85% of those with the right sign). Its mean signed error is -9.8%, and its largest is 3.71 Å². Its differences between related molecules are 38% off, and 10 of the 11 that are clearly not zero have the right sign. On those 13, BEB on G₀W₀'s levels is off by 22.7%, and misses the limits too. On 7 more (alcohols, oxides of nitrogen and C2H2), which are too few to judge, the two are off by 12.5% and 20.6%, or 16.1% and 19.5% with a rough value for SiMe4.", "The rates, and the cross sections away from the peak, aren't checked.", "On 240 measured photoelectron bands up to 20 eV, of 50 small closed-shell molecules with no metal (matched in order), G₀W₀ is off by a mean of 0.24 eV (1.6%) and at most 1.0 eV, which passes the limit of 3% that was set beforehand. On 58 measured first bands of closed shells, many with heavy atoms, G₀W₀ is off by a mean of 0.15 eV (1.3%) and at most 0.5 eV, which passes the limit of 3% that was set beforehand. Radicals' aren't checked.", "On 16 measured polarisabilities (of hydrides, halides, three metallocenes and OsO4), ωB97M-V is off by a mean of 0.31 Å³ (3.6%), which passes the limit of 6% that was set beforehand, as do its trends. It had no case like this one, so this counts as unchecked."], "vertical_ionisation_energy_eV": {"ωB97M-V": 9.23, "PBE0-D3(BJ)": 9.07, "r²SCAN-D4": 8.99, "B2GP-PLYP-D3(BJ)": 9.23, "CCSD(T)": 9.29}, "Hartree–Fock_orbitals_[binding_eV,kinetic_eV,electrons]": [[9.3, 15.1, 2, "moved to the ionisation energy"], [11.2, 20.4, 2], [11.5, 23.7, 2], [11.9, 22.4, 2], [12.4, 20.3, 2], [13.0, 17.1, 2], [13.0, 21.0, 2], [15.1, 14.9, 4], [16.8, 12.8, 2], [24.4, 9.9, 2], [28.5, 13.9, 4]], "BEB_cross_section_Å²": {"10 eV": 0.183, "12 eV": 0.819, "15 eV": 3.06, "20 eV": 7.12, "30 eV": 12.0, "50 eV": 15.2, "70 eV": 15.3, "100 eV": 14.3, "200 eV": 10.6, "500 eV": 5.93, "1000 eV": 3.51}, "its_peak": {"eV": 62, "Å²": 15.4}, "BEB_rate_coefficient_for_Maxwellian_electrons_m³_per_s": {"kT = 2 eV": {"value": 5.2e-16, "with_the_methods'_highest_and_lowest_ionisation_energies": [5e-16, 5.7e-16]}, "kT = 3 eV": {"value": 4.1e-15, "with_the_methods'_highest_and_lowest_ionisation_energies": [4e-15, 4.3e-15]}, "kT = 5 eV": {"value": 2.5e-14, "with_the_methods'_highest_and_lowest_ionisation_energies": [2.5e-14, 2.6e-14]}, "kT = 10 eV": {"value": 1.2e-13, "with_the_methods'_highest_and_lowest_ionisation_energies": [1.2e-13, 1.2e-13]}}, "on_G₀W₀'s_levels": {"G₀W₀_levels_[binding_eV,kinetic_eV,electrons,make-up]": [[9.3, 16.8, 2, "37% Cl 3p, 30% Sn 5s"], [10.6, 21.3, 2, "71% Cl 3p"], [10.7, 23.9, 2, "99% Cl 3p"], [11.1, 22.6, 2, "97% Cl 3p"], [11.6, 19.9, 2, "85% Cl 3p"], [12.2, 16.2, 2, "46% Cl 3p, 30% As 4p"], [12.2, 20.9, 2, "85% Cl 3p"], [14.4, 14.9, 4, "49% H 1s, 46% As 4p"], [15.6, 12.3, 2, "44% Sn 5s, 32% Cl 3p"], [21.9, 10.1, 2, "60% As 4s, 32% H 1s"], [23.7, 14.7, 2, "92% Cl 3s"], [24.1, 13.1, 2, "83% Cl 3s"]], "BEB_cross_section_Å²": {"10 eV": 0.157, "12 eV": 1.14, "15 eV": 3.92, "20 eV": 8.4, "30 eV": 13.7, "50 eV": 17.0, "70 eV": 17.0, "100 eV": 15.8, "200 eV": 11.6, "500 eV": 6.42, "1000 eV": 3.79}, "its_peak": {"eV": 59, "Å²": 17.2}, "BEB_rate_coefficient_for_Maxwellian_electrons_m³_per_s": {"kT = 2 eV": 6.4e-16, "kT = 3 eV": 5e-15, "kT = 5 eV": 3e-14, "kT = 10 eV": 1.4e-13}, "agreement": "Its first level, at 9.29 eV, is 1% above ωB97M-V's vertical ionisation energy. Its peak is 11% above that on Hartree–Fock's levels, and its rate at kT = 3 eV is 23% above theirs."}, "in_ωB97M-V": {"dipole_moment_D": 4.4, "mean_polarisability_Å³": 16.1}, "atoms_in_ωB97X-D3(BJ)_Å": "Sn 0.000 0.000 0.000; Cl -0.923 -0.117 2.213; Cl -1.149 1.986 -0.707; As -2.537 -1.088 -0.586; H -3.133 -1.124 -1.967; H -2.998 -2.439 -0.109; H -3.552 -0.227 0.097", "run_times": ["ωB97X-D3(BJ) relaxations of a neutral species, with its vibrations, and its single points in four functionals and with spin–orbit coupling, and its ions at that structure, its Hartree–Fock orbitals and its dipole in small fields, in PySCF (7 atoms): 602 s on 4 vCPUs (AMD EPYC).", "ωB97X-D3(BJ) single points of a neutral and its cation, with the neutral's Hartree–Fock orbitals and G0W0 levels, in PySCF (7 atoms): 76 s on 4 vCPUs (Intel Xeon)."]}